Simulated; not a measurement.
{"formula": "TaNiZn", "space_group": "P-62m", "property": "relaxed structure and formation energy", "method": {"name": "r²SCAN", "program": "dft", "known_error": "On alloys and other crystals with few anions or none in our tests, it missed measured formation enthalpies by 0.05 eV per atom and volumes by 1.5% on average. Its competing phases and elements may have used any of our builds. Put on one zero, their energies agreed within 0.13 meV per atom in nine of ten, but about one magnetic run in fifty ended in another state."}, "notes": ["A learned potential took the relaxation's first steps, and DFT finished it. No distortion of lower symmetry was looked for, except any that an order of spins or orbitals brings, so the crystal may be unstable against one.", "The values with spin–orbit coupling rest on a further run, with no atom moved. All the others leave it out.", "The hull is built from a list of measured and predicted phases of these elements, in the same method. Most of those were relaxed by a learned potential and then loosely by DFT, which in a few left the potential's cell as it was.", "In our tests the cohesive energies of 22 transition metals missed by 0.4 eV per atom on average, and a compound carries its elements' errors in proportion.", "The states at the Fermi level are averaged over about 0.1 eV.", "A label such as Ni1 counts that element's sites, in the structure's order.", "The formation energy is relative to bcc Ta, ferromagnetic fcc Ni and hcp Zn.", "Our list of phases has no other structure of this formula, so none was compared."], "values": {"formation_energy_eV_per_atom": -0.192, "energy_above_hull_meV_per_atom": 49, "cohesive_energy_eV_per_atom": 4.89, "band_gap_eV": 0.0, "states_at_fermi_level_per_eV_per_atom": 0.45, "unenhanced_sommerfeld_coefficient_mJ_per_K2_per_mol_of_atoms": 1.06, "density_g_per_cm3": 12.34, "volume_Å3_per_atom": 13.68, "magnetic_order": "none", "formation_energy_with_spin_orbit_eV_per_atom": -0.191, "band_gap_with_spin_orbit_eV": 0.0, "states_at_fermi_level_with_spin_orbit_per_eV_per_atom": 0.46, "dimensions_of_bonding": 3, "is_polar": false, "nearest_neighbours_Å": {"Ni–Zn": 2.48, "Ta–Ni": 2.64}, "neighbours": {"Ta": "5 Ni (4 at 2.64 and 1 at 2.68 Å), 6 Zn (2 at 2.78 and 4 at 2.80 Å) and 2 Ta at 2.79 Å", "Ni1": "6 Zn at 2.48 Å, 3 Ta at 2.68 Å and 2 Ni at 2.79 Å", "Ni2": "3 Zn at 2.56 Å, 6 Ta at 2.64 Å and 2 Ni at 2.79 Å", "Zn": "4 Ni (2 at 2.48 and 2 at 2.56 Å), 6 Ta (2 at 2.78 and 4 at 2.80 Å) and 2 Zn at 2.79 Å [anticuboctahedron]"}, "lowest_mixture_of_other_formulas": [{"formula": "TaZn2", "space_group": "P6_3/mmc", "share_of_atoms": 0.5, "formation_energy_eV_per_atom": -0.16, "structure_is_from": "the Materials Project"}, {"formula": "TaNi3", "space_group": "I4/mmm", "share_of_atoms": 0.4, "formation_energy_eV_per_atom": -0.341, "structure_is_from": "the Materials Project"}, {"formula": "Ta2Ni", "space_group": "I4/mcm", "share_of_atoms": 0.1, "formation_energy_eV_per_atom": -0.253, "structure_is_from": "the Materials Project"}], "energy_above_that_mixture_meV_per_atom": 49}, "structure": {"cell": {"a": 7.142, "c": 2.787}, "sites": [["Ta", "3f", 0.3754, 0, 0], ["Ni", "1a", 0, 0, 0], ["Ni", "2d", "1/3", "2/3", 0.5], ["Zn", "3g", 0.7124, 0, 0.5]], "relaxed_in": "r²SCAN", "before_relaxation": {"source": "a calculated one from the Alexandria database", "space_group": "P-62m", "cell": {"a": 7.233, "c": 2.8}, "sites": [["Ta", "3f", 0.3742, 0, 0], ["Ni", "1a", 0, 0, 0], ["Ni", "2d", "1/3", "2/3", 0.5], ["Zn", "3g", 0.711, 0, 0.5]]}}, "notes_on_the_results": {"notes": ["No lower state came from starting with parallel or opposed spins. The first, coarse run had moments, which died in the relaxation."]}, "run_times": {"relaxation_and_ground_state": ["The learned potential PET-OMat, first guess at the structure, which DFT may not use (9 atoms): 7 s on 4 vCPUs (AMD EPYC).", "r²SCAN single point, 10 runs (9 atoms): from 9 s (325 k-points, light settings) to 24 s (882 k-points) on 4 vCPUs (AMD EPYC), summing to 2.8 min.", "r²SCAN single point, 3 runs (18 atoms, spin-polarised, light settings): from 15 s (175 k-points) to 28 s (234 k-points) on 16 vCPUs (AMD EPYC), summing to 61 s.", "r²SCAN relaxation, 3 runs (9 atoms): from 14 s (882 k-points, 4 steps) to 18 s (350 k-points, spin-polarised, 5 steps) on 16 vCPUs (AMD EPYC), summing to 49 s.", "r²SCAN single point with band energies (9 atoms, 504 k-points, bands at 164 k-points): 27 s on 4 vCPUs (AMD EPYC).", "r²SCAN single point with density of states (9 atoms, 176 k-points, 1,408-point k-mesh for the density of states): 16 s on 4 vCPUs (AMD EPYC).", "r²SCAN+SOC single point with density of states (9 atoms, 176 k-points, 1,408-point k-mesh for the density of states): 22 s on 16 vCPUs (AMD EPYC).", "Together these used 50 vCPU-minutes."]}}